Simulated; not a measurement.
{"formula": "La2RhIrAl4", "space_group": "Amm2", "property": "Mössbauer parameters", "of": {"nucleus": "193Ir"}, "method": {"name": "r²SCAN", "program": "dft", "known_error": "These runs use's own PAW data, which differ from the ground state's."}, "notes": ["Spin–orbit coupling is left out, which can move the gradients at and beside Ir. In our tests it moved some heavy elements' by next to nothing, and Bi's in Bi₂Se₃ by over half."], "values": {"sites": {"Ir": {"isomer_shift_mm_per_s": 1.2, "quadrupole_splitting_mm_per_s": 4.8, "Vzz_1e21_V_per_m2": 30.5, "asymmetry": 0.35, "Vzz_axis": "along c"}}}, "structure": {"cell": {"a": 7.289, "b": 4.252, "c": 10.746}, "sites": [["La", "2a", 0, 0, 0], ["La", "2b", 0.5, 0, 0.1076], ["Rh", "2a", 0, 0, 0.2639], ["Ir", "2b", 0.5, 0, 0.8382], ["Al", "4c", 0.192, 0, 0.7251], ["Al", "4c", 0.3084, 0, 0.3803]], "relaxed_in": "r²SCAN", "starting_structure": "a calculated one from the Open Quantum Materials Database"}, "ground_state": {"method": "r²SCAN", "program": "dft", "energy_above_hull_meV_per_atom": 1, "magnetic_order": "none"}, "notes_on_the_results": {"notes": ["The parameters are for atoms at rest. Velocities are for the γ ray of 73 keV. The splitting has the sign of eQVzz, for the ground level's tabulated quadrupole moment Q of +751 mb (Stone, IAEA, INDC(NDS)-0833, 2021).", "By Löwdin's projections in the DFT code, Ir's d orbitals hold 8.18 electrons, and dxy + dx²−y² − (dxz + dyz)/2 − dz² is −0.01, with z along the axis of Vzz. These counts move charge from anions to cations, so they compare only between sites with like neighbours, and to about 0.03 electron. A positive imbalance makes Vzz more positive, but uneven p orbitals, which aren't counted, often outweigh it.", "The isomer shift is against Ir metal, from the density at the nucleus by a straight line that is fitted to the measured shifts of 7 sites. So few sites make the known error itself unsure, and five of them are complex ions, which we calculated in salts of our own choice."]}, "run_times": {"this_property": ["r²SCAN single point with electric field gradients (8 atoms, 2,520 k-points): 1.9 min on 4 vCPUs (Intel Xeon).", "r²SCAN single point with electric field gradients on a coarser k-mesh as a check (8 atoms, 1,344 k-points): 49 s on 4 vCPUs (Intel Xeon).", "r²SCAN single point (8 atoms, 540 k-points): 27 s on 4 vCPUs (AMD EPYC).", "Together these used 13 vCPU-minutes."]}}